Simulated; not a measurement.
{"formula": "Sr2BiScO6", "space_group": "P2_1/c", "property": "point defect", "of": {"defect": "Sr vacancy"}, "method": {"name": "HSE06 supercell at one k-point, with the atoms held where r²SCAN left them after a search in PBEsol, and corrected for its size", "program": "VASP 6.6.1, with our DFT code for the band gap and the permittivities, and pydefect 0.10.1 for the correction", "known_error": "This sort of defect wasn't checked systematically, but donors' levels deeper than 0.1 eV were 0.3 eV from measured ones on average, and anion vacancies' 0.5 eV; it binds localised holes less deeply than our study in r²SCAN, by up to 2 eV in the widest gaps."}, "notes": ["Charges from +4 to −2 were calculated, in a supercell of 80 atoms whose images lie 11.6 Å apart. There, at one mean-value k-point, away from Γ, VASP relaxed 65 defect structures with PBEsol, and then, with r²SCAN, the best at each charge that the defect held. A relaxation stops, often at its first step in the second functional, once it is predicted to gain under 4 meV more in the first or 8 meV in the second, and that gain is counted. One that runs out of steps may have up to 50 meV left. The size correction (after Kumagai and Oba) uses a static permittivity of 19 to 22 by axis.", "At a charge of 0 or above, the vacancy's holes can bond the anions around it in many ways. So further starting structures brought those anions together, or moved one towards the empty site. The most promising new structures, if any, were also relaxed in r²SCAN, and count where it finds them clearly lower. A still lower one isn't ruled out.", "Each charge's spin was chosen at a k-point that splits degenerate levels, and in PBEsol unless another came close there, so a higher one may be the true one. Only the nearest neighbours are listed, so longer bonds may be left out.", "In such a compound of Bi, HSE06's gap may be too wide as well as too narrow, and the levels' depths err with it.", "The remaining notes are on the crystal's structure and ground state.", "The gap in r²SCAN is typically 20 to 30% too narrow, by our tests."], "caution": "Some of these results are doubtful; see the notes after them.", "structure": {"cell": {"a": 5.785, "b": 5.827, "c": 10.029, "beta": 125.2}, "sites": [["Sr", "4e", 0.2574, 0.0331, 0.7502], ["Bi", "2a", 0, 0, 0], ["Sc", "2d", 0.5, 0, 0.5], ["O", "4e", 0.1755, 0.0186, 0.2499], ["O", "4e", 0.252, 0.714, 0.0393], ["O", "4e", 0.3254, 0.2139, 0.0393]], "relaxed_in": "r²SCAN", "starting_structure": "a calculated one from the Alexandria database"}, "values": {"host_band_gap_eV": 3.7, "stable_charges": null, "transition_levels": [{"charges": "+2/+1", "above_valence_band_eV": 0.7, "below_conduction_band_eV": 3.0}, {"charges": "+1/-2", "above_valence_band_eV": null, "below_conduction_band_eV": null}]}, "ground_state": {"method": "r²SCAN", "program": "our DFT code", "energy_above_hull_meV_per_atom": 0, "magnetic_order": "none"}, "notes_on_the_results": {"notes": ["VASP then ran HSE06 on five of the defect's structures and on the perfect cell, with the atoms held. Those are the states that were stable in r²SCAN or might become so, and the hybrid hasn't tested any other charge. The valence-band top is the perfect cell's highest level, moved by r²SCAN's step from its k-point to the true top, and the gap of 3.7 eV is HSE06's by our DFT code. These values leave out spin–orbit coupling, which widens the ground state's gap by 0.03 eV.", "The study in r²SCAN has these doubts. The closed shell at a charge of 0 came out unstable beside a stable open one, from whose structure it wasn't started. So a lower form or spin of it may have been missed, and its energy and levels aren't settled. By this method a hole also traps itself in the perfect crystal, by 0.48 eV, so no more than the rest of its depth binds it to the defect. The hybrid ran only on its structures, so a level beside a charge of 0 isn't settled here either.", "As the Fermi level rises through the gap, the defect's charge seems to go from +2 to +1, then −2. (+2/+1) lies 0.70 eV above the valence-band top and 3.00 eV below the conduction-band bottom. (+1/−2) isn't settled, and came out 1.29 eV above the valence-band top and 2.41 eV below the conduction-band bottom. It takes more than one electron at once (negative U), and there the charge 0 lies 0.31 eV higher and −1 lies 0.23 eV higher.", "Counting from the valence-band top, the study from r²SCAN's energies, in the same gap, has (+2/+1) at 0.67 eV; (+1/−1) at 1.18 eV; (−1/−2) at 1.19 eV. That study's energy at a charge of −1 isn't plain r²SCAN's, whose self-interaction tends to spread a carrier. The trapped hole's energy is taken from its orbital, as calculated in the same structure without that carrier. Not all of that study's levels are settled.", "At a charge of −2, its 8 nearest O (at first 2.52 to 2.89 Å away) move about 0.2 Å outwards. At a charge of +1, with one unpaired electron and 93% of the atoms' spin on two O, one O atom nearby moves 1.1 Å, and then has 1 O at 1.33 Å, while one other O atom moves 1.0 Å. At a charge of +2, with two unpaired electrons and 94% of the atoms' spin on two O, one O atom nearby moves 1.4 Å towards the site, and then has 1 O at 1.24 Å, while one other O atom moves 1.4 Å towards the site.", "At a charge of +2, HSE06 leaves a force of 2.4 eV/Å, net of any in the perfect cell, on an atom, so that state might gain up to some tenths of an eV by relaxing. With self-interaction taken out, the study in r²SCAN traps a hole 1.19 eV from the valence-band top, at a charge of −1. Methods can differ by half an eV or more on such a carrier, even on one structure."]}, "run_times": {"this_property": ["Our DFT code, r²SCAN single point (20 atoms, 36 k-points): 10 s on 4 vCPUs (AMD EPYC).", "Our DFT code, HSE06 single point with band energies (20 atoms, 36 k-points, bands at 5 k-points): 2.4 min on 16 vCPUs (AMD EPYC).", "Our DFT code, r²SCAN single point with band energies (20 atoms, 64 k-points, bands at 4 k-points): 16 s on 4 vCPUs (AMD EPYC).", "Our DFT code, r²SCAN DFPT Γ-point phonons, permittivity and Born charges with their ground state (20 atoms, 60 k-points, further k-points of its own for the field's response): 54 s on 16 vCPUs (AMD EPYC).", "pydefect, finite-size charge corrections, 62 runs: 2 to 3 s each on 4 vCPUs (AMD EPYC), summing to 2.3 min.", "Its runs, timed or not, include those on the perfect crystal, and the semilocal search for the defect's structures."]}}